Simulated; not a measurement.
{"material": "amorphous Si₆₉Mg₃₁ oxynitride with 25% N", "nominal_atomic_percent": {"Mg": 12.39, "N": 15.01, "O": 45.03, "Si": 27.58}, "how_its_cells_were_made": "The learned potential PET-MAD-S 1.6 cooled 6 melts of about 100 atoms (starting temperature 3700 to 4400 K) at 82 to 96 K/ps, with its pressure corrected to DFT's, to 45% of their starting temperature, and then to 300 K in a few ps. VASP, in r²SCAN+rVV10 without spin, then relaxed each glass's atoms and volume at 0 K. Springs kept the hot anions from pairing. So fast a quench leaves more disorder than a real glass has, and the composition may really crystallise or unmix.", "cell": "Number 3 of 6. One cell's values scatter about the glass's.", "atoms_in_the_cell": {"Mg": 13, "N": 16, "O": 47, "Si": 29}, "structure": {"method": "A learned potential's quench, last relaxed in r²SCAN+rVV10 by our DFT code.", "cubic_cell_side_angstrom": 10.931, "positions_angstrom": {"Mg": [[2.68, 7.0, 6.63], [0.76, 8.82, 0.9], [8.38, 6.16, 4.27], [8.17, 0.53, 2.74], [6.18, 8.94, 9.88], [5.67, 4.83, 5.65], [4.22, 10.03, 5.13], [3.74, 8.85, 0.62], [7.69, 1.09, 10.02], [9.24, 1.85, 5.08], [1.44, 4.91, 8.36], [9.69, 5.5, 1.4], [1.15, 1.98, 8.4]], "N": [[10.88, 3.56, 9.15], [2.12, 7.51, 10.88], [1.15, 10.86, 8.71], [5.06, 4.26, 7.52], [1.5, 1.97, 4.65], [1.94, 2.13, 10.58], [4.85, 5.95, 4.1], [9.64, 8.72, 0.99], [10.81, 1.3, 6.65], [6.51, 0.02, 8.62], [10.47, 6.04, 4.37], [7.79, 7.68, 9.81], [3.23, 6.03, 8.57], [4.93, 8.91, 3.41], [10.46, 3.43, 1.01], [0.72, 10.58, 4.35]], "O": [[7.66, 1.98, 4.03], [8.77, 2.68, 7.79], [5.92, 5.66, 9.69], [1.65, 4.78, 10.76], [5.57, 9.48, 0.77], [6.77, 7.47, 5.06], [2.44, 3.22, 7.71], [0.29, 8.3, 5.7], [7.53, 9.51, 2.52], [4.07, 2.08, 1.25], [9.96, 1.36, 3.34], [8.42, 5.13, 8.69], [2.37, 10.23, 0.67], [6.73, 6.68, 7.51], [0.74, 5.98, 1.9], [5.73, 3.13, 2.84], [8.34, 3.07, 10.27], [8.42, 6.84, 2.47], [4.11, 8.05, 5.72], [3.31, 5.92, 1.74], [3.92, 1.39, 3.75], [5.93, 0.46, 2.46], [0.03, 0.1, 0.11], [4.51, 1.6, 7.28], [4.09, 3.93, 10.14], [0.76, 6.11, 6.94], [5.85, 10.57, 5.93], [4.39, 8.2, 9.79], [8.29, 1.32, 0.99], [9.42, 0.42, 8.99], [3.86, 3.31, 5.48], [2.99, 3.87, 3.21], [8.29, 0.58, 6.51], [4.63, 1.42, 9.89], [9.49, 8.97, 3.76], [7.35, 4.51, 4.54], [10.34, 8.85, 9.48], [9.0, 6.88, 6.26], [1.38, 1.22, 2.05], [2.29, 8.41, 8.11], [2.24, 6.17, 4.15], [8.15, 3.8, 2.06], [7.79, 9.1, 7.03], [10.01, 6.36, 10.64], [0.93, 8.18, 3.11], [2.37, 10.67, 6.38], [3.86, 10.36, 8.44]], "Si": [[1.53, 0.67, 0.54], [2.99, 2.66, 4.28], [8.92, 2.82, 0.92], [0.6, 1.1, 3.41], [4.6, 5.01, 8.95], [5.11, 7.58, 4.48], [10.72, 10.4, 9.52], [3.67, 2.49, 10.66], [4.92, 0.64, 8.51], [7.0, 10.54, 6.99], [9.18, 3.75, 8.99], [2.36, 10.05, 7.96], [9.36, 7.82, 10.47], [0.1, 9.04, 4.25], [7.28, 6.28, 9.04], [3.94, 3.11, 7.11], [0.82, 6.51, 3.44], [3.49, 5.45, 3.3], [7.24, 3.39, 3.39], [1.99, 6.05, 0.77], [10.62, 6.74, 5.91], [1.12, 0.62, 5.72], [8.78, 8.41, 2.35], [4.95, 1.75, 2.54], [5.9, 9.71, 2.32], [9.41, 1.19, 7.54], [0.66, 3.46, 10.73], [7.55, 7.62, 6.5], [3.02, 7.49, 9.38]]}}, "density": {"method": "The volume that VASP's r²SCAN+rVV10 gave after the learned potential's quench.", "known_error": "It was 4% from the measured density (root mean square) in 45 oxide glasses and dense films.", "g_per_cm3": 2.68}, "thermal_conductivity": {"method": "Calculated by the harmonic theory of Allen and Feldman, in r²SCAN+rVV10 without spin, by our plane-wave PAW DFT code. That relaxed the cell's atoms again at its volume, to 0.003 eV/Å, and found its force constants by perturbation theory, at 500 eV and Γ. They were interpolated to 4×4×4 wavevectors, with the long-ranged forces of the Born charges. A mode's diffusivity sums its couplings to the others by the heat flux, and we gave that sum's delta function a Gaussian's standard deviation of 1.4 meV, which is four spacings of the lower half of the modes. The modes have Bose–Einstein statistics, and the structure is frozen at every temperature. Anharmonicity, the long free paths of sound waves, any electrons' heat and a film's interfaces are left out.", "known_error": "It usually reads low, and it failed its check on films. For about 55 bulk oxide glasses at room temperature, it gave a median 0.8 of the measured value, and 0.65 to 1.1 for eight in ten. About a quarter of those were measured as diffusivities, which we multiplied by our own heat capacities. For 19 oxide and nitride films the median was 0.8 too, but that range was 0.5 to 1.6, and it predicted the changes between one laboratory's films no better than assuming none. In–Zn and In–Ga–Zn oxides read 0.45 to 0.75, and no oxide of Hf or Zr could be checked. Other temperatures are nearly unchecked, and the cold values can be much lower still, as Si₃N₄'s was at 100 K.", "at_300_k_w_per_m_k": 1.07, "along_x_y_and_z_at_300_k_w_per_m_k": [1.06, 1.09, 1.06], "by_temperature_w_per_m_k": {"100 K": 0.486, "150 K": 0.713, "200 K": 0.873, "250 K": 0.987, "300 K": 1.07, "400 K": 1.18, "500 K": 1.25, "600 K": 1.29}}, "dielectric_response": {"method": "Perturbation theory in r²SCAN+rVV10 by our DFT code, on a shifted 2×2×2 mesh, with the ions' part from the harmonic modes at Γ. One soft mode can dominate that part in a cell.", "known_error": "These weren't themselves checked against measurements. In 356 oxide cells both constants were a median 2% above those of a method in VASP, whose static constant erred by about 25% against measured oxides. That one was 1.6 to 1.8 times too high for five of nine films with much La or Zr, and only 0.4 to 0.6 of the four highest measured constants, those of Nb₂O₅, SrTa₂O₆, LaLuO₃ and a bismuth borate.", "electronic_dielectric_constant": 2.79, "static_dielectric_constant": 6.94, "mean_born_charges_e": {"Mg": 2.04, "N": -2.08, "O": -1.8, "Si": 3.15}}, "run_times": ["r²SCAN+rVV10 relaxation, perturbation theory with a field and Allen–Feldman sums in our DFT code (105 atoms): 608 s on 16 vCPUs (AMD EPYC)."]}